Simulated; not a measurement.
{"formula": "Rb3InO3", "space_group": "C2/m", "property": "spin–orbit splittings at the band edges", "method": {"name": "r²SCAN with spin–orbit coupling", "program": "dft", "known_error": "In our tests on 11 semiconductors with no atom heavier than tellurium, r²SCAN's split-off energies were typically 5% under the measured ones (in Carrier and Wei, arXiv:cond-mat/0403409), while its gaps are usually too narrow, and its spin splittings have had only one test against measurement (Sakano et al., arXiv:1205.3005)."}, "notes": ["The bands, and so the gap, were made self-consistent with spin–orbit coupling, with no atom moved.", "The crystal has an inversion, which with time reversal keeps every level twofold, so no band's spins are split.", "The remaining notes are on the crystal's structure and ground state.", "The gap of an oxide of Zn, Cd, In or tetravalent Sn in r²SCAN is often half the real one."], "caution": "The crystal's structure or ground state is in some doubt; see the notes after the results.", "values": {"r²SCAN_gap_without_the_coupling_eV": 2.47, "r²SCAN_gap_with_the_coupling_eV": 2.47, "valence_top_at": "Γ", "conduction_bottom_at": "Γ", "valence_spin_splitting_meV": 0, "valence_spin_splitting_coefficient_α_eV_Å": 0, "conduction_spin_splitting_meV": 0, "conduction_spin_splitting_coefficient_α_eV_Å": 0}, "structure": {"cell": {"a": 7.634, "b": 11.87, "c": 6.969, "beta": 100.96}, "sites": [["Rb", "4g", 0, 0.1943, 0], ["Rb", "4h", 0, 0.2584, 0.5], ["Rb", "4i", 0.3675, 0, 0.1472], ["In", "4i", 0.1783, 0, 0.6475], ["O", "4i", 0.0974, 0, 0.338], ["O", "8j", 0.1969, 0.3584, 0.2298]], "relaxed_in": "r²SCAN", "starting_structure": "a calculated one from the Materials Project"}, "ground_state": {"method": "r²SCAN", "program": "dft", "energy_above_hull_meV_per_atom": 8, "magnetic_order": "none"}, "notes_on_the_results": {"notes": ["Without the coupling, neither edge is a threefold level that lies clear of the other bands, so no split-off energy is given.", "The remaining notes are on the crystal's structure and ground state.", "The crystal lies 8 meV per atom above another structure of this formula, one from the Materials Project in space group P2_1/c."]}, "run_times": {"this_property": ["r²SCAN+SOC single point with band energies (14 atoms, 30 k-points, with a search for the band edges over many further k-points): 20 s on 16 vCPUs (Intel Xeon)."]}}